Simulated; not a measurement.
{"step": "CCHCHCHC* → CCHCHCC* + H*", "face": "D0₂₃-ZrAl₃(110)", "about": "Part of a network of reactions for the thermal atomic layer deposition of ZrAl3 on itself. The slab was cut from the crystal at rev-vdW-DF2's lattice (a = 4.007, c = 17.296 Å), and is 8.6 Å thick, with its lowest 57% of atoms held and Al outermost. In rev-vdW-DF2 it had the lowest surface energy of 26 endings of 5 low-index faces that aren't polar, each in its smallest cell, at chemical potentials midway between those of the film's equilibria with its two neighbouring solids. In rev-vdW-DF2's tests of this slab with Cl, CO and an adatom, a finer k-mesh than the energies' moved an energy of adsorption by up to 0.03 eV (1.9%), a wider cell (where the site was the same) by 0.01 eV (0.7%), and more held layers by 0.05 eV (3.6%), where the percentages are of those energies' mean size. The film is taken to be this form of the crystal, though it may grow in another, or be amorphous.", "method": "Plane-wave PAW DFT in our DFT code. rev-vdW-DF2 made the structures and vibrations, from starts that learned potentials proposed, and r²SCAN+rVV10, optB88-vdW and RPBE are single points on those structures. optB88-vdW is close kin to rev-vdW-DF2, so their agreement shows little, and RPBE has no dispersion, so it binds large fragments too weakly. A star marks what is adsorbed. Each fragment is alone in its cell on a clean face, where a film that grows is crowded and rough. Energies are electronic, with no zero-point energy unless they say so. The slab is Al66Zr18, with its lowest 48 atoms held, in a cell of 1.47 nm² by 25 Å, with a dipole correction. Its k-mesh is 2×2 shifted for structures and 3×3 shifted for energies, which are extrapolated from a Gaussian smearing of 0.2 eV. Each energy had a search for lower electronic states. rev-vdW-DF2's also tested for a magnet, and the other methods have spin only where it found one. Wavenumbers are with the slab held still, so by the reduced mass the stretch of a bond to one of its atoms is too low, by up to about half where that atom is much the lighter. Reactants and products are each at their lowest found, and apart, from runs that aren't among those timed here. Atoms count as bonded within 1.22 times the sum of their covalent radii plus 0.1 Å, and hollows of different stacking aren't told apart.", "search": "The learned potential PET-MAD began 18 scans and 40 guesses with the bonds half made, and refined the lowest, which it also tried at 24 other places. Another learned potential climbed from 32 copies of the lowest tops. DFT tried 4 of the lowest paths, and a lower one may exist. Moves between sites and conformers are taken to be faster than the step. One calculator jumped between all these structures, which is the likely cause of any warning on its trajectory's energy.", "known_errors": ["Against 15 barriers of small molecules on Ru, Rh, Ir and NiAl, derived from measurements (three are those of functionals that match molecular beams, one of them RPBE), the mean absolute error was 0.41 eV (46% of the mean size) in rev-vdW-DF2, 0.50 (55%) in r²SCAN+rVV10, 0.35 (39%) in optB88-vdW and 0.16 (18%) in RPBE. On average rev-vdW-DF2 put the 7 from the gas 0.56 eV (77%) too low, the 5 splittings on the surface 0.29 eV (31%) too low and the 3 recombinations 0.28 eV (22%) too high. In rev-vdW-DF2, 29 differences between them of over 0.2 eV (0.87 on average) were 58% off, and 86% had the right sign. So rev-vdW-DF2 missed our pass mark (0.2 eV and 25%, with differences under 50% off and 85% right in sign). RPBE met it. Trends between faces are barely tested. No measured case had a halogen, a precursor or a large ligand, or was on Mo or a silicide.", "A random 162 steps were searched again on PET-MAD alone, about three times as hard and from another seed. In rev-vdW-DF2 its top was over 0.1 eV lower (about 14% of a typical barrier) in 24, and that much higher in 11. Only 10 of the lower ones were converged saddles that lead to the products, and those were at most 0.5 eV lower.", "As a test of the program alone, VASP made r²SCAN+rVV10 single points on the same structures for 1099 steps of smaller fragments without spin. Its barriers differed from our DFT code's by a mean 0.004 eV (0.6% of their mean size), and by at most 0.03."], "outcome": "The top is a saddle that was converged on DFT's forces, with a negative curvature along its mode. DFT relaxations from its two sides gave the structures before and after it. Those could stop at 0.05 eV/Å, so either may be a shelf and no true minimum.", "top_above_the_reactants_eV": {"rev-vdW-DF2": 1.01, "r²SCAN+rVV10": 1.13, "optB88-vdW": 1.05, "RPBE": 1.18, "range": "0.17 eV, 16% of their mean size (0.12 eV without RPBE)"}, "reaction_energy_eV": {"rev-vdW-DF2": 0.2, "r²SCAN+rVV10": 0.18, "optB88-vdW": 0.2, "RPBE": 0.32, "range": "0.14 eV, 62% of their mean size (0.02 eV without RPBE)", "signs": "agree"}, "rates": {"about": "By transition-state theory, at kT/h over the highest in free energy of the top and the two sides, with no tunnelling, diffusion or count of equivalent paths. Where two fragments meet, a constant is per site, and is to be multiplied by both coverages. The adsorbate's atoms vibrate harmonically on a rigid slab, with imaginary modes and those under 50 cm⁻¹ raised to that, which understates the entropy of what is loosely bound.", "°C": [200, 300, 400], "forward": {"rev-vdW-DF2_zero_point_change_to_the_top_eV": -0.18, "rev-vdW-DF2_prefactor_over_the_top_at_300_°C_per_s": "5.0e+12", "log10_rate_constant_per_s": {"rev-vdW-DF2": [3.7, 5.4, 6.5], "r²SCAN+rVV10": [2.4, 4.3, 5.6], "optB88-vdW": [3.3, 5.0, 6.2], "RPBE": [1.9, 3.8, 5.2], "range": [1.8, 1.6, 1.3], "range_without_RPBE": [1.3, 1.1, 0.9]}}, "backward": {"rev-vdW-DF2_zero_point_change_to_the_top_eV": -0.02, "rev-vdW-DF2_prefactor_over_the_top_at_300_°C_per_s": "3.6e+12", "log10_rate_constant_per_s": {"rev-vdW-DF2": [4.2, 5.7, 6.7], "r²SCAN+rVV10": [2.5, 4.3, 5.6], "optB88-vdW": [3.7, 5.3, 6.4], "RPBE": [3.6, 5.2, 6.3], "range": [1.7, 1.4, 1.1], "range_without_RPBE": [1.7, 1.4, 1.1]}}}, "in_rev-vdW-DF2": {"apart": {"CCHCHCHC*": "C to 2 Al and 1 Zr; C to 2 Al and 2 Zr", "CCHCHCC*": "C to 2 Al and 1 Zr; C to 1 Zr; C to 2 Al and 2 Zr", "H*": "H to 2 Al"}, "along_the_path": {"before": {"eV_against_the_top_on_the_structures_mesh": -0.09, "parting_C6–H7_Å": 1.21, "bonded": "C to 3 Al; C to 1 Al and 1 Zr; H to 1 Zr; C to 2 Al and 1 Zr"}, "top": {"eV_against_the_top_on_the_structures_mesh": 0.0, "parting_C6–H7_Å": 1.52, "bonded": "C to 3 Al; C to 1 Al and 1 Zr; H to 1 Al and 1 Zr; C to 2 Al and 1 Zr"}, "after": {"eV_against_the_top_on_the_structures_mesh": -0.26, "parting_C6–H7_Å": 2.25, "bonded": "C to 3 Al; C to 1 Al and 1 Zr; H to 2 Al and 1 Zr; C to 2 Al and 1 Zr"}}, "at_the_top": {"bonds_to_the_slab_Å": {"C1–Al(s)": [1.93, 1.96, 2.27], "C6–Al(s)": [2.31], "C6–Zr(s)": [2.54], "H7–Zr(s)": [2.0], "H7–Al(s)": [2.01], "C8–Al(s)": [1.9, 2.05], "C8–Zr(s)": [2.54]}, "own_bonds_Å": {"C1–C2": 1.42, "C2–H3": 1.1, "C2–C4": 1.4, "C4–H5": 1.09, "C4–C6": 1.41, "C6–C8": 1.34}, "bader_charge_e": -3.95, "bader_charges_e": {"C1": -1.8, "C2": -0.0, "H3": 0.02, "C4": -0.03, "H5": 0.04, "C6": -0.4, "H7": -0.44, "C8": -1.33}, "work_function_eV": {"clean": 4.21, "with_it": 4.1}, "d_band_centre_of_the_bonded_atoms_when_clean_eV": 1.24, "largest_move_of_a_slab_atom_Å": 0.35, "wavenumbers_cm-1": "762i 117 221 228 255 289 344 411 428 481 569 713 756 780 900 997 1139 1207 1357 1374 1393 1555 2982 3059", "structure_Å": "C1 0.00 0.00 0.86; C2 0.78 -0.38 1.99; H3 0.28 -0.82 2.86; C4 2.17 -0.33 2.07; H5 2.66 -0.72 2.97; C6 3.02 0.10 1.03; H7 2.39 1.37 0.49; C8 4.30 -0.05 0.63; Al(s) 0.93 -0.93 -0.98; Al(s) -1.73 -0.52 0.18; Al(s) 0.46 1.72 0.03; Zr(s) 3.09 1.00 -1.34; Al(s) 3.57 -1.74 -0.26; Al(s) 5.88 0.57 -0.20"}}, "run_times": ["a search for a fragment's poses with the learned potential PET-MAD (92 atoms): 710 s on 16 vCPUs (AMD EPYC).", "a search for a step's saddles with the learned potential PET-MAD (92 atoms): 906 s on 16 vCPUs (Intel Xeon).", "rev-vdW-DF2 search for a saddle and its ends in our DFT code, with the learned potential PET-MAD choosing the steps, 2 runs (92 atoms): 305 to 808 s each on 16 vCPUs (AMD EPYC).", "rev-vdW-DF2 relaxation of a slab in our DFT code (84 atoms): 34 s on 16 vCPUs (Intel Xeon).", "rev-vdW-DF2 single point on a slab in our DFT code, with a search for lower electronic states, 3 runs (84 to 92 atoms): 63 to 272 s each on 16 vCPUs (AMD EPYC, Intel Xeon).", "r²SCAN+rVV10 single point on a slab in our DFT code, with a search for lower electronic states, 2 runs (84 to 92 atoms): 99 to 152 s each on 16 vCPUs (AMD EPYC).", "optB88-vdW single point on a slab in our DFT code, with a search for lower electronic states, 2 runs (84 to 92 atoms): 42 to 56 s each on 16 vCPUs (AMD EPYC).", "RPBE single point on a slab in our DFT code, with a search for lower electronic states, 2 runs (84 to 92 atoms): 30 to 31 s each on 16 vCPUs (AMD EPYC).", "searches for saddles and their ends with a learned potential, and not DFT (92 atoms): 18 s on one shared H100.", "rev-vdW-DF2 force constants of an adsorbate by finite differences in our DFT code, 2 runs (92 atoms): 269 to 308 s each on 16 vCPUs (AMD EPYC)."]}